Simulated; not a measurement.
{"formula": "Ti2Zn5Sn", "space_group": "Pbam", "property": "Mössbauer parameters", "of": {"nucleus": "119Sn"}, "method": {"name": "r²SCAN", "program": "dft", "known_error": "In our tests its isomer shifts missed 27 measured ones by 0.12 mm/s on average, and its splittings were typically a quarter off, and too large for tin(II)."}, "notes": ["The parameters are for atoms at rest. Velocities are for the γ ray of 23.87 keV. The splitting has the sign of eQVzz, for the excited level's tabulated quadrupole moment Q of −132 mb (Stone, IAEA, INDC(NDS)-0833, 2021).", "The isomer shift is against CaSnO₃ or SnO₂, from the density at the nucleus by a straight line that is fitted to the measured shifts of 27 sites. How well it ranks similar crystals hasn't been tested.", "Spin–orbit coupling is left out, which can move the gradients at and beside Sn. In our tests it moved some heavy elements' by next to nothing, and Bi's in Bi₂Se₃ by over half."], "values": {"sites": {"Sn": {"isomer_shift_mm_per_s": 1.8, "quadrupole_splitting_mm_per_s": -1.7, "Vzz_1e21_V_per_m2": 20.5, "asymmetry": 0.12, "Vzz_axis": "at 89° to its shortest bond (to Ti)"}}}, "structure": {"cell": {"a": 5.635, "b": 11.229, "c": 3.934}, "sites": [["Ti", "4g", 0.2457, 0.3756, 0], ["Zn", "2b", 0, 0, 0.5], ["Zn", "4g", 0.231, 0.1335, 0], ["Zn", "4h", 0.0047, 0.7576, 0.5], ["Sn", "2d", 0, 0.5, 0.5]], "relaxed_in": "r²SCAN", "starting_structure": "a guess, made by putting other elements into another crystal's structure, and relaxing or resizing it with learned potentials"}, "ground_state": {"method": "r²SCAN", "program": "dft", "energy_above_hull_meV_per_atom": 0, "magnetic_order": "none"}, "notes_on_the_results": {"notes": ["By Löwdin's projections, Sn's valence shell holds 1.56 s and 3.63 p electrons, of which the p orbital along the axis of Vzz holds 1.15 electrons, and the two across it 1.24 each on average. These counts move charge from anions to cations, so they compare only between sites with like neighbours, and to about 0.03 electron. In our tests an imbalance of under 0.2 electron followed the gradient poorly. In a few test crystals an s electron was worth about +3.6 mm/s of shift, and a p electron −0.4."]}, "run_times": {"this_property": ["r²SCAN single point with electric field gradients, 2 runs (16 atoms): 18 s (378 k-points) and 22 s (704 k-points) on 16 vCPUs (AMD EPYC).", "r²SCAN single point (16 atoms, 378 k-points): 21 s on 16 vCPUs (AMD EPYC).", "Together these used 16 vCPU-minutes."]}}